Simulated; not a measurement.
{"formula": "In3AsSe3", "space_group": "Cm", "property": "Raman spectrum", "method": {"name": "harmonic modes at Γ, from force constants by displacements in r²SCAN+rVV10, and Born charges and Raman tensors by perturbation theory in r²SCAN, with Placzek's formula for a powder's areas at 532 nm and 300 K, off resonance", "program": "The DFT code, with our own scripts for the modes, their symmetries and their areas", "known_error": "In our tests on 40 insulators, half of 110 measured Raman lines were met within 1.4%, and nine in ten within 7%."}, "notes": ["Strongest means of largest area. Widths aren't calculated, and a narrow line may stand taller.", "Only a few kinds of bond are examined in naming a mode's motion, so it may also stretch others.", "Stability away from Γ wasn't calculated."], "caution": "Some of these results are doubtful; see the notes after them.", "values": {"lines_allowed_by_symmetry": 18, "strongest_line_cm-1": null, "strongest_line_percent_of_area": null, "strongest_line_efficiency_1e-9_per_cm_per_sr": null, "total_efficiency_1e-9_per_cm_per_sr": null, "lines": [{"frequency_cm-1": 24, "symmetry": "A″", "area_percent_of_strongest": null, "kinetic_energy_and_motion": "Se 69%, In 22%"}, {"frequency_cm-1": 43, "symmetry": "A′", "area_percent_of_strongest": null, "kinetic_energy_and_motion": "In 52%, Se 42%"}, {"frequency_cm-1": 45, "symmetry": "A″", "area_percent_of_strongest": null, "kinetic_energy_and_motion": "In 55%, Se 37%"}, {"frequency_cm-1": 54, "symmetry": "A″", "area_percent_of_strongest": null, "kinetic_energy_and_motion": "In 68%, Se 26%"}, {"frequency_cm-1": 66, "symmetry": "A′", "area_percent_of_strongest": null, "kinetic_energy_and_motion": "In 62%, Se 33%"}, {"frequency_cm-1": 86, "symmetry": "A′", "area_percent_of_strongest": null, "kinetic_energy_and_motion": "In 50%, Se 41%"}, {"frequency_cm-1": 125, "symmetry": "A′", "area_percent_of_strongest": null, "kinetic_energy_and_motion": "In 50%, Se 49%"}, {"frequency_cm-1": 161, "symmetry": "A″", "area_percent_of_strongest": null, "kinetic_energy_and_motion": "Se 67%, In 33%; stretches In–Se"}, {"frequency_cm-1": 165, "symmetry": "A′", "area_percent_of_strongest": null, "kinetic_energy_and_motion": "Se 52%, In 39%"}, {"frequency_cm-1": 170, "symmetry": "A′", "area_percent_of_strongest": null, "kinetic_energy_and_motion": "Se 73%, In 22%; stretches In–Se"}, {"frequency_cm-1": 182, "symmetry": "A′", "area_percent_of_strongest": null, "kinetic_energy_and_motion": "Se 75%, In 23%; stretches In–Se"}, {"frequency_cm-1": 186, "symmetry": "A″", "area_percent_of_strongest": null, "kinetic_energy_and_motion": "Se 64%, In 36%; stretches In–Se"}, {"frequency_cm-1": 200, "symmetry": "A′", "area_percent_of_strongest": null, "kinetic_energy_and_motion": "In 44%, Se 40%, As 16%; stretches In–Se"}, {"frequency_cm-1": 214, "symmetry": "A″", "area_percent_of_strongest": null, "kinetic_energy_and_motion": "As 66%, In 33%; stretches In–As"}, {"frequency_cm-1": 217, "symmetry": "A′", "area_percent_of_strongest": null, "kinetic_energy_and_motion": "As 35%, In 33%, Se 32%; stretches In–Se and In–As"}, {"frequency_cm-1": 226, "symmetry": "A′", "area_percent_of_strongest": null, "kinetic_energy_and_motion": "As 66%, In 30%; stretches In–As"}, {"frequency_cm-1": 231, "symmetry": "A′", "area_percent_of_strongest": null, "kinetic_energy_and_motion": "Se 52%, In 44%; stretches In–Se"}, {"frequency_cm-1": 241, "symmetry": "A′", "area_percent_of_strongest": null, "kinetic_energy_and_motion": "In 45%, Se 36%, As 19%; stretches In–Se"}], "optical_modes_by_where_symmetry_allows_them": {"Raman and infrared": "12A′ + 6A″"}, "mean_electronic_permittivity": 7.97}, "structure": {"cell": {"a": 13.842, "b": 4.151, "c": 7.222, "beta": 100.05}, "sites": [["In", "2a", 0, 0, 0], ["In", "2a", 0.2285, 0, 0.7639], ["In", "2a", 0.488, 0, 0.4961], ["As", "2a", 0.4215, 0, 0.8107], ["Se", "2a", 0.1847, 0, 0.0887], ["Se", "2a", 0.6791, 0, 0.5337], ["Se", "2a", 0.9121, 0, 0.2988]], "relaxed_in": "r²SCAN+rVV10", "starting_structure": "a calculated one from the Materials Project"}, "ground_state": {"method": "r²SCAN+rVV10", "program": "dft", "energy_above_hull_meV_per_atom": 18, "magnetic_order": "none"}, "notes_on_the_results": {"notes": ["In r²SCAN+rVV10 the least direct gap is only 0.47 eV, under our limit of 0.7 eV, below which a response of third order depends strongly on the gap, and may not be converged. So the lines' areas are unsettled, and nothing that rests on them counts as a value.", "Its lines under 50 cm⁻¹ aren't counted among the strongest, in the shares or in the efficiencies. They lie close to the laser's own line, and their areas go nearly as the inverse square of an unsure frequency. As calculated, and in percent of the strongest line above 50 cm⁻¹, those areas are 42 at 24, 19 at 43 and 13 at 45 cm⁻¹.", "By the unsettled areas, the line of largest area above 50 cm⁻¹, at 125 cm⁻¹ and of symmetry A′, has an efficiency of 5509 × 10⁻⁹ per cm and steradian, and 32% of the area of all the transverse lines above 50 cm⁻¹. Together, they have 17298 × 10⁻⁹ per cm and steradian.", "The line at 86 cm⁻¹ is 82% as strong as the strongest, so a small error could make them change places.", "In the vibration at 125 cm⁻¹, with the largest move of an atom taken as 0.1 Å, the first-order changes of length include 0.00 to +0.03 Å for In–Se (2.52 to 2.67 Å long, and changing most at 2.67) and +0.04 to +0.09 Å for In–As (2.60 to 2.63 Å long, and changing most at 2.63).", "With a least direct gap of only 0.47 eV in r²SCAN+rVV10, the Raman strengths are rough, and in our test a gap of 1.2 eV gave ZnO the wrong strongest line. They grow fast as a gap narrows, so any error in the gap shows in them, and a laser of 2.33 eV that is near the real gap, or above it, gives other strengths, by resonance.", "Polar modes are given at their transverse frequencies, with only the Raman area that is scattered within about 15 cm⁻¹ of those. Their longitudinal and oblique waves scatter at other frequencies, up to 253 cm⁻¹, and are left out of the lines, the total and the shares.", "The remaining notes are on the crystal's structure and ground state.", "In r²SCAN+rVV10, a gap as narrow as this crystal's is often half the real one, or less."]}, "run_times": {"this_property": ["r²SCAN+rVV10 finite-difference Γ-point phonons with their ground state, 2 runs (7 atoms): 2.6 min (200 k-points) and 7.8 min (768 k-points) on 16 vCPUs (AMD EPYC).", "r²SCAN DFPT permittivity and Born charges with their ground state (7 atoms, 200 k-points, further k-points of its own for the field's response): 80 s on 16 vCPUs (AMD EPYC).", "r²SCAN DFPT Raman tensors and χ⁽²⁾ with their ground state (7 atoms, 48 k-points, 288-point k-mesh for the density and further k-points of its own for the field's response): 19 min on 16 vCPUs (AMD EPYC).", "Together these used 8.1 vCPU-hours."]}}